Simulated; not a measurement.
{"formula": "Sr2SnF8", "space_group": "C2/m", "property": "elastic stiffness", "method": {"name": "r²SCAN, from the stresses under strains of about 1% with the atoms relaxed, at 0 K", "program": "dft", "known_error": "In our tests of r²SCAN on semiconductors and insulators without moments, the bulk modulus was typically 6% from the measured one (167 crystals), and the shear modulus 4%, mostly too high (57)."}, "notes": ["The constants are the independent ones, in Voigt's notation, with x along a and y in the plane of a and b.", "The first three moduli are a polycrystal's, as Hill's means of Reuss's and Voigt's bounds, and they give the sound speeds and the Debye temperature. The hydrostatic bulk modulus is a single crystal's, in the limit of zero pressure. The minimum conductivity is Cahill's estimate of what vibrations alone would carry in the same solid fully disordered, at high temperature, and isn't the crystal's.", "An elastically stable crystal can still have unstable vibrations.", "The values leave out spin–orbit coupling.", "The remaining notes are on the crystal's structure and ground state.", "The gap of a halide in r²SCAN is typically 25 to 35% too narrow, by our tests."], "caution": "Some of these results are doubtful; see the notes after them.", "structure": {"cell": {"a": 10.153, "b": 7.664, "c": 4.724, "beta": 109.25}, "sites": [["Sr", "4i", 0.3398, 0, 0.6407], ["Sn", "2a", 0, 0, 0], ["F", "4i", 0.1185, 0, 0.7514], ["F", "4i", 0.4098, 0, 0.1911], ["F", "8j", 0.1285, 0.1781, 0.2549]], "relaxed_in": "r²SCAN", "starting_structure": "a calculated one from the Alexandria database"}, "values": {"bulk_modulus_GPa": 60.2, "shear_modulus_GPa": 20.2, "young_modulus_GPa": 54.4, "poisson_ratio": 0.35, "elastically_stable": true, "elastic_constants_GPa": {"C11": 123, "C12": 16.0, "C13": 55.4, "C22": 115, "C23": 28.3, "C33": 109, "C44": 17.0, "C55": 44.9, "C66": 9.2, "C15": -10.2, "C25": 11.9, "C35": 0.8, "C46": 9.8}, "density_g_per_cm3": 4.27, "hydrostatic_bulk_modulus_GPa": 59.8, "bulk_modulus_bounds_GPa": [59.8, 60.7], "shear_modulus_bounds_GPa": [9.6, 30.7], "universal_anisotropy_index": 11, "bulk_over_shear_modulus": 2.99, "young_moduli_along_x_y_z_GPa": [91.9, 105, 79.8], "linear_compressibilities_along_x_y_z_per_TPa": [4.99, 6.87, 4.86], "longitudinal_sound_speed_km_per_s": 4.52, "transverse_sound_speed_km_per_s": 2.17, "mean_sound_speed_km_per_s": 2.44, "debye_temperature_K": 290, "minimum_lattice_thermal_conductivity_W_per_m_K": 0.78}, "ground_state": {"method": "r²SCAN", "program": "dft", "energy_above_hull_meV_per_atom": 8, "magnetic_order": "none"}, "notes_on_the_results": {"notes": ["The crystal is so anisotropic that its polycrystal's shear modulus, and what follows from that, is only a rough guide."]}, "run_times": {"this_property": ["r²SCAN relaxation in a fixed cell for the elastic constants, 9 runs (11 atoms, 120 k-points): from 8 s to 14 s (both of those: 4 steps) on 16 vCPUs (AMD EPYC), summing to 99 s."]}}